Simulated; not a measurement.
{"formula": "TlBr", "space_group": "Pm-3m", "property": "sound speeds, the Debye temperature, and rough estimates of the thermal conductivity", "method": {"name": "Christoffel's equation for sound, starting from the crystal as relaxed in r²SCAN+D3", "program": "dft", "run_in": "r²SCAN+D3", "by_quantity": ["Debye temperature, longitudinal speed of sound, transverse speed of sound: r²SCAN+D3, from the elastic constants"], "in_general": "The elastic constants, from strained cells in the ground state's own method, give the speeds and the Debye temperature. Cahill's model gives the conductivity of a glass, and Slack's formula a rough one for the crystal, with no scattering calculated and the anharmonicity guessed from Poisson's ratio. In our test on 51 measured crystals, with r²SCAN's elastic constants, Slack's was typically off by a factor of 2.6, either way. The ground state's own program gives the stresses. Our own scripts fit the elastic constants to them, and apply the published formulas."}, "structure": {"cell": {"a": 3.962}, "sites": [["Tl", "1a", 0, 0, 0], ["Br", "1b", 0.5, 0.5, 0.5]], "relaxed_in": "r²SCAN+D3", "starting_structure": "a measured one from the Crystallography Open Database"}, "values": {"longitudinal_sound_speed_of_a_polycrystal_in_km/s": 2.3, "shear_sound_speed_of_a_polycrystal_in_km/s": 1.23, "Debye_mean_of_the_sound_speeds_in_km/s": 1.37, "highest_sound_speed_in_any_direction_in_km/s": 2.37, "lowest_sound_speed_in_any_direction_in_km/s": 1.17, "acoustic_impedance_of_a_polycrystal_in_MRayl": 17.5, "Debye_temperature_from_the_elastic_constants_in_K": 130, "least_lattice_thermal_conductivity_at_300_K_by_Cahill's_model_in_W/(m_K)": 0.26, "lattice_thermal_conductivity_at_300_K_by_Slack's_formula_in_W/(m_K)": 2.1}, "notes_on_the_results": {"notes": ["Sound, from the elastic constants by the DFT code's r²SCAN+D3: in a polycrystal 2.30 km/s lengthwise and 1.23 in shear, from a bulk modulus of 24.9 GPa, a shear modulus of 11.5 GPa and a density of 7.59 g/cm³. Its acoustic impedance is 17.5 MRayl.", "The three waves' speeds in km/s are 2.37, 1.17 and 1.17 along a. Over all directions they range from 1.17 to 2.37.", "Debye temperature: 130 K, from a mean speed of 1.37 km/s, which is over the single crystal's directions and weights the slowest waves most.", "Cahill's model gives 0.26 W/(m K) at 300 K for the conductivity that its lattice would have as a glass, which is roughly the least that it could have.", "Slack's formula gives 2.1 W/(m K) at 300 K, for 2 atoms in the primitive cell and a Grüneisen parameter of 1.77, which is only guessed from Poisson's ratio, 0.30. No scattering of phonons was calculated."]}, "run_times": {"this_calculation": ["r²SCAN+D3 relaxation in a fixed cell for the elastic constants, 2 runs (2 atoms, 250 k-points, 1 step): 2 s each on 4 vCPUs (Intel Xeon)."]}}